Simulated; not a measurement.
{"formula": "La2MgAl", "space_group": "Imm2", "property": "magnetic ground state among collinear orders", "method": {"name": "r²SCAN", "program": "dft", "known_error": "On metals with no moment on V to Ni or in an f shell in our tests, it told rightly whether a magnet has a net moment or is an antiferromagnet in 4 of 7, gave moments to 7 of 18 that have no magnetic order, and made weak magnets' moments several times too large. Its competing phases and elements may have used any of our builds. Put on one zero, their energies agreed within 0.13 meV per atom in nine of ten, but about one magnetic run in fifty ended in another state."}, "notes": ["The moments are spins alone, and a site's is that within a sphere whose radius is about 0.4 of its atom's shortest bond.", "A label such as La1 counts that element's sites, in the structure's order."], "caution": "Some of these results are doubtful; see the notes after them.", "values": {"magnetic_order": "ferromagnetic", "kind_of_order_is_decided_in_this_method": false, "net_moment_μB_per_formula_unit": 0.22, "magnetisation_T": 0.023, "site_moments_μB": {"La1": 0.05, "La2": 0.03}, "spin_polarisation_at_fermi_level_percent": -19}, "structure": {"cell": {"a": 3.898, "b": 5.387, "c": 10.924}, "sites": [["La", "2a", 0, 0, 0], ["La", "2b", 0, 0.5, 0.2225], ["Mg", "2a", 0, 0, 0.4454], ["Al", "2b", 0, 0.5, 0.7606]], "relaxed_in": "r²SCAN", "starting_structure": "a calculated one from the Alexandria database"}, "ground_state": {"method": "r²SCAN", "program": "dft", "energy_above_hull_meV_per_atom": 66}, "notes_on_the_results": {"notes": ["The polarisation is averaged over about 0.1 eV, and is negative since it favours the minority spin.", "Another structure of this formula, one from the Materials Project in space group Fm-3m, lies 42 meV per atom below the crystal.", "The magnetic order is undecided, since a rougher run with opposed spins, which are slight within the atomic spheres, ended near or below parallel spins and wasn't followed up. The values are for the lowest of the other states. DFT often gives a metal weak moments that the real one lacks, so this one's may not be real.", "No state is clearly lower than this one, of those found from seven collinear starts. One rougher run, whose opposed spins are slight within the atomic spheres, ended 1.2 meV per La below parallel spins, and isn't counted among the other states."]}}